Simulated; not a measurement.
{"formula": "RbBaUO4", "space_group": "I4mm", "property": "relaxed structure and formation energy", "method": {"name": "r²SCAN+U (U = 1 eV on uranium)", "program": "dft", "known_error": "On oxides and halides of Ce and uranium in our tests, it missed measured formation enthalpies by 0.04 eV per atom on average."}, "notes": ["A learned potential took the relaxation's first steps, and DFT finished it. No distortion of lower symmetry was looked for, except any that an order of spins or orbitals brings, so the crystal may be unstable against one.", "The values with spin–orbit coupling rest on a further run, with no atom moved and the spins started along c. All the others leave it out.", "The hull is built from a list of measured and predicted phases of these elements, in the same method. Most of those were relaxed by a learned potential and then loosely by DFT, which in a few left the potential's cell as it was.", "The energies of the metals with a U, and of O₂, F₂ and Cl₂, each have a shift that is fitted to measured formation enthalpies.", "A label such as O1 counts that element's sites, in the structure's order.", "The formation energy is relative to bcc Rb, bcc Ba, uranium's fitted energy and O₂'s fitted energy.", "Our list of phases has no other structure of this formula, so none was compared.", "The moments on uranium are the spins alone, without the orbital moment, which opposes the spin and is usually as large or larger. The real moments on uranium, and their order, may be quite different, or they may vanish.", "Uranium has no stable isotope, so this crystal is radioactive.", "Its gap is called direct or indirect in the zone of the magnetic cell, which is twice as large as the crystal's primitive cell and folds its bands.", "The formation energy isn't corrected for spin–orbit coupling.", "In our tests on UO₂, CeO₂ and CeF₃, the gap in r²SCAN+U was about 1 to 3 eV too narrow (against the measured gaps in Chen and Kaltsoyannis, J. Phys. Chem. C 126, 11426, 2022; Lukens et al., Chemical Science, 2023; and Itoh et al., Journal of Luminescence, 2009).", "With spin–orbit coupling a gap in r²SCAN+U is usually too narrow, so it needn't be nearer the real one than the gap without.", "r²SCAN+U can choose the wrong magnetic order, or give one to a crystal that really has none."], "caution": "Some of these results are doubtful; see the notes after them.", "values": {"formation_energy_eV_per_atom": -3.132, "energy_above_hull_meV_per_atom": 0, "band_gap_eV": 2.36, "gap_is_direct": false, "least_direct_gap_eV": 2.39, "density_g_per_cm3": 6.64, "volume_Å3_per_atom": 18.76, "magnetic_order": "antiferromagnetic", "kind_of_order_is_decided_in_this_method": true, "net_moment_μB_per_formula_unit": 0.0, "band_gap_with_spin_orbit_eV": 1.96, "dimensions_of_bonding": 3, "is_polar": true, "nearest_neighbours_Å": {"U–O": 2.05, "Ba–O": 2.65, "Rb–O": 2.72}, "neighbours": {"Rb": "9 O (1 at 2.72, 4 at 3.08 and 4 at 3.12 Å)", "Ba": "9 O (1 at 2.65, 4 at 2.89 and 4 at 3.12 Å)", "U": "6 O (1 at 2.05, 1 at 2.06 and 4 at 2.21 Å) [UO₆ octahedron, angles 85 to 95°]", "O1": "1 U at 2.05 Å, 1 Ba at 2.65 Å and 4 Rb at 3.12 Å", "O2": "1 U at 2.06 Å, 1 Rb at 2.72 Å and 4 Ba at 3.12 Å", "O3": "2 U at 2.21 Å (171° apart), 2 Ba at 2.89 Å and 2 Rb at 3.08 Å"}, "shortest_distances_of_other_pairs_Å": {"Rb–U": 3.69, "Ba–U": 3.73}, "lowest_mixture_of_other_formulas": [{"formula": "Rb2BaU2O7", "space_group": "I4/mmm", "share_of_atoms": 0.571, "formation_energy_eV_per_atom": -3.163, "structure_is_from": "Alexandria"}, {"formula": "RbBa2UO5", "space_group": "Immm", "share_of_atoms": 0.429, "formation_energy_eV_per_atom": -3.079, "structure_is_from": "Alexandria"}], "energy_above_that_mixture_meV_per_atom": -5}, "structure": {"cell": {"a": 4.41, "c": 13.506}, "sites": [["Rb", "2a", 0, 0, 0], ["Ba", "2a", 0, 0, 0.2981], ["U", "2a", 0, 0, 0.6461], ["O", "2a", 0, 0, 0.4943], ["O", "2a", 0, 0, 0.7987], ["O", "4b", 0, 0.5, 0.1594]], "relaxed_in": "r²SCAN+U (U = 1 eV on uranium)", "before_relaxation": {"source": "a calculated one from the Alexandria database", "space_group": "I4mm", "cell": {"a": 4.439, "c": 13.645}, "sites": [["Rb", "2a", 0, 0, 0], ["Ba", "2a", 0, 0, 0.2976], ["U", "2a", 0, 0, 0.6471], ["O", "2a", 0, 0, 0.4965], ["O", "2a", 0, 0, 0.7987], ["O", "4b", 0, 0.5, 0.1598]]}}, "notes_on_the_results": {"notes": ["Through its 9 O, Ba shares faces with 4 Ba and 4 U, and corners with 4 Ba and 1 U. Through its 6 O, U shares faces with 4 Ba, and corners with 1 Ba and 4 U (U–O–U 171°). That count leaves out Rb.", "The relaxed crystal is itself among the listed phases, one from Alexandria.", "Occupations of the f shells' natural orbitals, out of 1 for each spin, with U = 1 eV on uranium: U, majority 1.00, 0.33, 0.19 × 2, 0.09 × 2, 0.06 and minority 0.25, 0.15 × 2, 0.08 × 2, 0.06, 0.00. These 5f orbitals are found without spin–orbit coupling, which would mix them, so the real states are combinations of them.", "The electrons with a U may settle in several states, and this is the lowest that a search found in this cell."]}, "run_times": {"relaxation_and_ground_state": ["The learned potential PET-OMat, first guess at the structure, which DFT may not use (7 atoms): 9 s on 4 vCPUs (AMD EPYC).", "r²SCAN+U single point, 12 runs: from 5 s (7 atoms, 75 k-points, light settings) to 29 s (7 atoms, 288 k-points, spin-polarised) on 4 vCPUs (AMD EPYC), summing to 3.2 min.", "r²SCAN+U single point (14 atoms, 144 k-points, spin-polarised): 29 s on 16 vCPUs (AMD EPYC).", "r²SCAN+U search for the lowest filling of the orbitals, 2 runs (spin-polarised, light settings): 7 s (7 atoms, 32 k-points) and 22 s (14 atoms, 3×3×3 k-mesh) on 4 vCPUs (AMD EPYC).", "r²SCAN+U relaxation (7 atoms, 64 k-points, spin-polarised, 8 steps): 44 s on 4 vCPUs (AMD EPYC).", "r²SCAN+U single point with band energies, 2 runs (14 atoms, 144 k-points, spin-polarised): 28 s (bands at 23 k-points) and 56 s (bands at 63 k-points) on 16 vCPUs (AMD EPYC).", "r²SCAN+U single point with band energies (14 atoms, 36 k-points, bands at 11 k-points, spin-polarised): 35 s on 4 vCPUs (AMD EPYC).", "r²SCAN+U+SOC single point with band energies, 2 runs (14 atoms, 36 k-points): 62 s (bands at 11 k-points) and 4.8 min (with a search for the band edges over many further k-points) on 16 vCPUs (AMD EPYC).", "Together these used 2.4 vCPU-hours."]}}